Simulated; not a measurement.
{"formula": "LaHfSbO6", "space_group": "P-31c", "property": "elastic stiffness", "method": {"name": "r²SCAN, from the stresses under strains of about 1% with the atoms relaxed, at 0 K", "program": "dft", "known_error": "In our tests of r²SCAN on semiconductors and insulators without moments, the bulk modulus was typically 6% from the measured one (167 crystals), and the shear modulus 4%, mostly too high (57)."}, "notes": ["The constants are the independent ones, in Voigt's notation, with x along a and y in the plane of a and b.", "The first three moduli are a polycrystal's, as Hill's means of Reuss's and Voigt's bounds, and they give the sound speeds and the Debye temperature. The hydrostatic bulk modulus is a single crystal's, in the limit of zero pressure. The minimum conductivity is Cahill's estimate of what vibrations alone would carry in the same solid fully disordered, at high temperature, and isn't the crystal's.", "An elastically stable crystal can still have unstable vibrations.", "The values leave out spin–orbit coupling.", "The remaining notes are on the crystal's structure and ground state.", "The gap in r²SCAN is typically 20 to 30% too narrow, by our tests."], "values": {"bulk_modulus_GPa": 139, "shear_modulus_GPa": 57.4, "young_modulus_GPa": 151, "poisson_ratio": 0.32, "elastically_stable": true, "elastic_constants_GPa": {"C11": 264, "C12": 130, "C13": 94.9, "C33": 152, "C44": 58.4, "C15": 20.1}, "density_g_per_cm3": 6.85, "hydrostatic_bulk_modulus_GPa": 132, "bulk_modulus_bounds_GPa": [132, 147], "shear_modulus_bounds_GPa": [54.0, 60.7], "universal_anisotropy_index": 0.73, "bulk_over_shear_modulus": 2.42, "young_moduli_along_x_y_z_GPa": [167, 167, 107], "linear_compressibilities_along_x_y_z_per_TPa": [1.37, 1.37, 4.86], "longitudinal_sound_speed_km_per_s": 5.61, "transverse_sound_speed_km_per_s": 2.9, "mean_sound_speed_km_per_s": 3.24, "debye_temperature_K": 396, "minimum_lattice_thermal_conductivity_W_per_m_K": 1.1}, "structure": {"cell": {"a": 5.396, "c": 10.295}, "sites": [["La", "2b", 0, 0, 0], ["Hf", "2c", "1/3", "2/3", 0.25], ["Sb", "2d", "2/3", "1/3", 0.25], ["O", "12i", 0.0134, 0.3751, 0.6424]], "relaxed_in": "r²SCAN", "starting_structure": "a calculated one from the Alexandria database"}, "ground_state": {"method": "r²SCAN", "program": "dft", "energy_above_hull_meV_per_atom": 36, "magnetic_order": "none"}, "run_times": {"this_property": ["r²SCAN relaxation in a fixed cell for the elastic constants, 5 runs (18 atoms, 75 k-points): from 8 s (1 step) to 19 s (6 steps) on 16 vCPUs (AMD EPYC), summing to 77 s."]}}